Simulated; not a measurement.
{"formula": "Ca3Co4O9", "space_group": "P1", "property": "relaxed structure and formation energy", "method": {"name": "r²SCAN+U (U = 2.3 eV on Co)", "program": "dft", "known_error": "On oxides and halides with a U in our tests, it missed measured formation enthalpies by 0.03 eV per atom and volumes by 1% on average. Its competing phases and elements may have used any of our builds. Put on one zero, their energies agreed within 0.13 meV per atom in nine of ten, but about one magnetic run in fifty ended in another state."}, "notes": ["DFT took every step of the relaxation. No distortion of lower symmetry was looked for, except any that an order of spins or orbitals brings, so the crystal may be unstable against one.", "The hull is built from a list of measured and predicted phases of these elements, in the same method. Most of those were relaxed by a learned potential and then loosely by DFT, which in a few left the potential's cell as it was.", "The energies of the metals with a U, and of O₂, F₂ and Cl₂, each have a shift that is fitted to measured formation enthalpies.", "A label such as Ca1 counts that element's sites, in the structure's order.", "The formation energy is relative to fcc Ca, Co's fitted energy and O₂'s fitted energy.", "In our tests on oxides, the gap in r²SCAN with a U missed measured ones by 0.5 eV on average, and was about as often too wide as too narrow.", "r²SCAN+U can choose the wrong magnetic order, or give one to a crystal that really has none.", "With a U, an order of the d orbitals can distort a crystal far more than it really does."], "values": {"formation_energy_eV_per_atom": -1.939, "energy_above_hull_meV_per_atom": 117, "band_gap_eV": 1.62, "gap_is_direct": true, "least_direct_gap_eV": 1.62, "density_g_per_cm3": 3.94, "volume_Å3_per_atom": 13.17, "magnetic_order": "ferrimagnetic", "kind_of_order_is_decided_in_this_method": true, "net_moment_μB_per_formula_unit": 0.0, "dimensions_of_bonding": 3, "is_polar": true, "nearest_neighbours_Å": {"Co–O": 1.76, "Ca–O": 2.27}, "neighbours": {"Ca1, Ca2, Ca3 and Ca9": "6 O (5 at 2.27 to 2.38 and 1 at 2.77 to 2.81 Å) [CaO₆ octahedron, uneven bonds, angles 68 to 114°]", "Ca4, Ca5 and Ca7": "8 O at 2.33 to 3.00 Å", "Ca6": "8 O (7 at 2.32 to 2.65 and 1 at 3.13 Å)", "Ca8": "6 O at 2.31 to 2.38 Å [CaO₆ trigonal prism]", "Co1, Co2, Co3, Co4, Co5, Co6, Co7, Co8, Co9, Co10, Co11 and Co12": "4 O at 1.76 to 1.99 Å [CoO₄, with angles of 90 to 128°]", "O1, O2, O22, O24, O26 and O27": "1 Co at 1.76 to 1.78 Å and 3 Ca at 2.27 to 2.63 Å", "O3, O4, O7, O8, O19 and O20": "2 Co at 1.81 to 1.96 Å (106 to 107° apart) and 2 Ca (1 at 2.27 to 2.44 and 1 at 2.72 to 3.00 Å)", "O5, O6, O9, O10, O11, O12, O15, O16 and O18": "2 Co at 1.80 to 1.97 Å (112 to 119° apart) and 2 Ca at 2.31 to 2.56 Å", "O13 and O14": "3 Co at 1.95 to 1.99 Å and 2 Ca at 2.77 to 2.81 Å", "O17": "2 Co at 1.79 and 1.92 Å (109° apart) and 2 Ca at 2.36 and 3.13 Å", "O21": "2 Co at 1.81 and 1.97 Å (107° apart) and 2 Ca at 2.46 and 2.65 Å", "O23 and O25": "1 Co at 1.76 Å and 3 Ca (2 at 2.28 to 2.34 and 1 at 2.66 to 2.70 Å)"}, "shortest_distances_of_other_pairs_Å": {"Co–Co": 2.95, "Ca–Co": 3.13, "Ca–Ca": 3.39}, "lowest_mixture_of_other_formulas": [{"formula": "CaCo2O4", "space_group": "Pmmn", "share_of_atoms": 0.875, "formation_energy_eV_per_atom": -1.879, "structure_is_from": "the Materials Project"}, {"formula": "CaO", "space_group": "Fm-3m", "share_of_atoms": 0.125, "formation_energy_eV_per_atom": -3.293, "structure_is_from": "the Materials Project"}], "energy_above_that_mixture_meV_per_atom": 117}, "structure": {"cell": {"a": 5.292, "b": 10.953, "c": 11.038, "alpha": 81.24, "beta": 89.99, "gamma": 89.58}, "sites": [["Ca", "1a", 0, 0, 0], ["Ca", "1a", 0.0001, 0.578, 0.5774], ["Ca", "1a", 0.002, 0.8403, 0.3184], ["Ca", "1a", 0.0207, 0.1634, 0.4193], ["Ca", "1a", 0.0237, 0.6772, 0.8967], ["Ca", "1a", 0.0517, 0.3271, 0.0493], ["Ca", "1a", 0.0538, 0.5158, 0.2655], ["Ca", "1a", 0.9584, 0.9201, 0.6586], ["Ca", "1a", 0.9989, 0.2606, 0.7405], ["Co", "1a", 0.4696, 0.1152, 0.6447], ["Co", "1a", 0.471, 0.7243, 0.6724], ["Co", "1a", 0.4728, 0.9033, 0.8702], ["Co", "1a", 0.4729, 0.936, 0.4467], ["Co", "1a", 0.4896, 0.1905, 0.916], ["Co", "1a", 0.4911, 0.6496, 0.4001], ["Co", "1a", 0.5224, 0.066, 0.1894], ["Co", "1a", 0.5241, 0.7857, 0.1306], ["Co", "1a", 0.529, 0.4635, 0.797], ["Co", "1a", 0.5298, 0.3775, 0.5253], ["Co", "1a", 0.5744, 0.3163, 0.2671], ["Co", "1a", 0.5748, 0.5428, 0.0491], ["O", "1a", 0.2415, 0.311, 0.2713], ["O", "1a", 0.245, 0.5254, 0.0464], ["O", "1a", 0.2891, 0.9953, 0.3097], ["O", "1a", 0.2896, 0.8431, 0.0078], ["O", "1a", 0.2918, 0.0223, 0.5539], ["O", "1a", 0.2926, 0.8176, 0.7643], ["O", "1a", 0.2952, 0.2671, 0.5907], ["O", "1a", 0.2951, 0.5747, 0.7284], ["O", "1a", 0.313, 0.3308, 0.866], ["O", "1a", 0.3139, 0.1282, 0.0629], ["O", "1a", 0.3155, 0.5099, 0.4504], ["O", "1a", 0.3161, 0.7093, 0.2518], ["O", "1a", 0.3519, 0.0745, 0.8157], ["O", "1a", 0.3526, 0.7649, 0.5016], ["O", "1a", 0.7211, 0.421, 0.6607], ["O", "1a", 0.7217, 0.9216, 0.1589], ["O", "1a", 0.7408, 0.1628, 0.2525], ["O", "1a", 0.7517, 0.4217, 0.1582], ["O", "1a", 0.7531, 0.679, 0.0736], ["O", "1a", 0.7614, 0.3493, 0.4114], ["O", "1a", 0.7613, 0.4908, 0.9106], ["O", "1a", 0.8027, 0.125, 0.6356], ["O", "1a", 0.8033, 0.9387, 0.4602], ["O", "1a", 0.8042, 0.7147, 0.6832], ["O", "1a", 0.8039, 0.899, 0.859], ["O", "1a", 0.8237, 0.1895, 0.9318], ["O", "1a", 0.8256, 0.6511, 0.3857]], "relaxed_in": "r²SCAN+U (U = 2.3 eV on Co)", "before_relaxation": {"source": "a calculated one from the Materials Project", "space_group": "Cmm2", "cell": {"a": 14.491, "b": 16.968, "c": 5.329}, "sites": [["Ca", "2a", 0, 0, 0], ["Ca", "4d", 0.24, 0, 0.0518], ["Ca", "4e", 0, 0.4008, 0.0852], ["Ca", "8f", 0.1294, 0.2114, 0.0373], ["Co", "4d", 0.3854, 0, 0.5989], ["Co", "4e", 0, 0.2643, 0.525], ["Co", "8f", 0.1101, 0.0934, 0.5125], ["Co", "8f", 0.2015, 0.3358, 0.5638], ["O", "2b", 0, 0.5, 0.777], ["O", "4c", 0.25, 0.25, 0.7581], ["O", "4d", 0.1055, 0, 0.3269], ["O", "4d", 0.3933, 0, 0.267], ["O", "4e", 0, 0.1543, 0.4024], ["O", "4e", 0, 0.27, 0.8592], ["O", "8f", 0.0997, 0.3085, 0.3485], ["O", "8f", 0.1127, 0.0899, 0.8439], ["O", "8f", 0.1675, 0.4149, 0.7732], ["O", "8f", 0.2085, 0.1392, 0.3276]]}}, "notes_on_the_results": {"notes": ["The crystal's relaxation began in space group Cmm2 with 48 atoms in the primitive cell, and didn't keep that symmetry.", "Through its 6 to 8 O, each Ca shares faces with 0 to 2 Ca, edges with 0 to 4 Ca and 0 to 3 Co, and corners with 0 to 4 Ca and 7 to 8 Co. Through its 4 O, each Co shares edges with 0 to 3 Ca, and corners with 3 to 8 Ca and 3 to 4 Co (Co–O–Co 105 to 119°).", "Started from a learned potential's guess instead, DFT ends with 16 of the 48 atoms over 0.15 Å from the places that are given, by up to 0.26 Å for O, and with other spins. That is 15 meV higher for all 48 atoms together, though on another k-mesh.", "No other structure of this formula was found to lie lower.", "Its opposed Co moments are equal, as in an antiferromagnet, and it counts as ferrimagnetic only because no symmetry relates their sites.", "Occupations of the d shells' natural orbitals, out of 1 for each spin, with U = 2.3 eV on Co: Co11, majority 1.00 × 2, 0.99 × 2, 0.98 and minority 0.99, 0.36, 0.28, 0.26, 0.16; Co12, majority 1.00 × 2, 0.99 × 2, 0.98 and minority 0.99, 0.36, 0.29, 0.25, 0.17; Co5, majority 1.00 × 2, 0.99 × 2, 0.98 and minority 1.00, 0.35, 0.28, 0.24, 0.18; Co6, majority 1.00 × 2, 0.99 × 2, 0.98 and minority 1.00, 0.35, 0.28, 0.24, 0.18. Other sites are left out.", "The electrons with a U may settle in several states, and the search for others didn't end, so a lower one may have been missed. The orbitals with a U have less symmetry than the starting structure, and the atoms were free to follow.", "The band gap is direct, at the zone-boundary point k = (0, 0.5, 0.5). Both edges of the gap belong to the spin of the negative moments. The valence bands are as high at the zone-boundary point k = (0.5, 0.5, 0.5), to within 0.01 eV. The conduction bands are as low at Γ, to within 0.01 eV. Here k is in the reciprocal axes of the conventional cell."]}, "run_times": {"relaxation_and_ground_state": ["The learned potential PET-OMat, first guess at the structure, which DFT may not use (48 atoms): 11 s on 4 vCPUs (AMD EPYC).", "r²SCAN+U single point, 150 runs (spin-polarised): from 10 s (48 atoms, 12 k-points, light settings) to 4.5 min (48 atoms, 72 k-points) on 16 vCPUs, summing to 96 min.", "r²SCAN+U single point, 2 runs (48 atoms, 12 k-points, light settings): 38 to 43 s each on 4 vCPUs (Intel Xeon).", "r²SCAN+U search for the lowest filling of the orbitals, 3 runs (48 atoms, 4 k-points, spin-polarised, light settings): 6.5 to 28 min each on 16 vCPUs, summing to 55 min.", "r²SCAN+U search for the lowest filling of the orbitals, 2 runs (48 atoms, 4 k-points, spin-polarised, light settings): 14 to 15 min each on 4 vCPUs (Intel Xeon).", "r²SCAN+U relaxation, 17 runs (spin-polarised): from 33 s (48 atoms, 12 k-points, 8 steps) to 12 min (48 atoms, 16 k-points, 23 steps) on 16 vCPUs, summing to 59 min.", "r²SCAN+U search for the lowest filling of the orbitals, with its SCF unconverged, 2 runs (48 atoms, 4 k-points, spin-polarised, light settings): 7.9 to 9.5 min each on 4 vCPUs (Intel Xeon).", "r²SCAN+U single point with band energies, 2 runs (48 atoms, 63 k-points, spin-polarised): 2.8 min (bands at 97 k-points) and 4.4 min (bands at 53 k-points) on 16 vCPUs.", "Together these used 61 vCPU-hours."]}}